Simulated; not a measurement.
{"formula": "Y2Ni", "space_group": "Pnma", "property": "relaxed structure and formation energy", "method": {"name": "r²SCAN", "program": "dft", "known_error": "On alloys and other crystals with few anions or none in our tests, it missed measured formation enthalpies by 0.05 eV per atom and volumes by 1.5% on average. Its competing phases and elements may have used any of our builds. Put on one zero, their energies agreed within 0.13 meV per atom in nine of ten, but about one magnetic run in fifty ended in another state."}, "notes": ["A learned potential took the relaxation's first steps, and DFT finished it. No distortion of lower symmetry was looked for, except any that an order of spins or orbitals brings, so the crystal may be unstable against one.", "The hull is built from a list of measured and predicted phases of these elements, in the same method. Most of those were relaxed by a learned potential and then loosely by DFT, which in a few left the potential's cell as it was.", "In our tests the cohesive energies of 22 transition metals missed by 0.4 eV per atom on average, and a compound carries its elements' errors in proportion.", "The states at the Fermi level are averaged over about 0.1 eV.", "A label such as Y1 counts that element's sites, in the structure's order.", "The formation energy is relative to hcp Y (ferromagnetic in r²SCAN, unlike the real metal; the moments lower that metal by about 40 meV per Y atom) and ferromagnetic fcc Ni."], "structure": {"cell": {"a": 6.904, "b": 4.843, "c": 8.475}, "sites": [["Y", "4c", 0.015, 0.25, 0.1638], ["Y", "4c", 0.1381, 0.25, 0.5887], ["Ni", "4c", 0.241, 0.25, 0.9132]], "relaxed_in": "r²SCAN", "before_relaxation": {"source": "a calculated one from the Alexandria database", "space_group": "Pnma", "cell": {"a": 6.972, "b": 4.808, "c": 8.528}, "sites": [["Y", "4c", 0.0157, 0.25, 0.1652], ["Y", "4c", 0.14, 0.25, 0.5856], ["Ni", "4c", 0.2425, 0.25, 0.9094]]}}, "values": {"formation_energy_eV_per_atom": -0.236, "energy_above_hull_meV_per_atom": 26, "cohesive_energy_eV_per_atom": 4.53, "band_gap_eV": 0.0, "states_at_fermi_level_per_eV_per_atom": 1.07, "unenhanced_sommerfeld_coefficient_mJ_per_K2_per_mol_of_atoms": 2.52, "density_g_per_cm3": 5.54, "volume_Å3_per_atom": 23.61, "magnetic_order": "none", "dimensions_of_bonding": 3, "is_polar": false, "nearest_neighbours_Å": {"Y–Ni": 2.64}, "neighbours": {"Y1": "3 Ni (1 at 2.64 and 2 at 3.07 Å) and 10 Y at 3.37 to 3.75 Å [2 more Ni at 3.63 Å]", "Y2": "4 Ni (1 at 2.74, 1 at 2.84 and 2 at 2.96 Å) and 8 Y at 3.37 to 3.70 Å", "Ni": "7 Y at 2.64 to 3.07 Å"}, "lowest_mixture_of_other_formulas": [{"formula": "Y3Ni", "space_group": "Pnma", "share_of_atoms": 0.667, "formation_energy_eV_per_atom": -0.206, "structure_is_from": "the Materials Project"}, {"formula": "YNi", "space_group": "Pnma", "share_of_atoms": 0.333, "formation_energy_eV_per_atom": -0.374, "structure_is_from": "the Materials Project"}], "energy_above_that_mixture_meV_per_atom": 26}, "notes_on_the_results": {"notes": ["Another structure of this formula, one from Alexandria in space group C2/m, lies 20 meV per atom below the crystal. That structure has a formation energy of −0.256 eV per atom and 24.5 Å³ per atom, and is listed with 6 atoms in its primitive cell. On its own mesh of k-points, that structure's gap is zero in r²SCAN.", "The relaxed crystal is itself among the listed phases, one built by analogy with a form of Y₂Pt.", "No lower state came from starting with parallel or opposed spins."]}, "run_times": {"relaxation_and_ground_state": ["The learned potential PET-OMat, first guess at the structure, which DFT may not use (12 atoms): 7 s on 4 vCPUs (Intel Xeon).", "r²SCAN single point, 14 runs (12 atoms): from 13 s (120 k-points, light settings) to 84 s (120 k-points, spin-polarised, light settings) on 4 vCPUs, summing to 9.7 min.", "r²SCAN single point, 6 runs (12 atoms): from 9 s to 18 s (both of those: 120 k-points, spin-polarised, light settings) on 16 vCPUs (AMD EPYC), summing to 75 s.", "r²SCAN relaxation (12 atoms, 144 k-points, 5 steps): 15 s on 16 vCPUs (AMD EPYC).", "r²SCAN single point with band energies (12 atoms, 160 k-points, bands at 162 k-points): 14 s on 16 vCPUs (Intel Xeon).", "Together these used 67 vCPU-minutes."]}}